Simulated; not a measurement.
{"film": "amorphous SiO₂", "gas": "Cl₂", "method": "Plane-wave PAW DFT in VASP 6.6.1, at Γ, in fixed periodic cells with one neutral molecule or atom of the gas. The learned potential PET-MAD-S 1.6, with D3, proposed the sites and paths, and chose the optimiser's steps. Any structure here was then relaxed on r²SCAN+rVV10's own forces, with a cutoff of 400 eV and VASP's standard PAW datasets for most non-metals. Those settings also gave the vibrations, and leave multiple bonds such as N₂'s about 1% too long. Energies are single points at those structures, with more accurate datasets and a cutoff of 600 eV, in r²SCAN+rVV10, rev-vdW-DF2, PBE0-D3(BJ) and r²SCAN. The last lacks long-range dispersion, and any of them may prefer another site or path than the first's. Spin is assumed to be absent. Energies have no zero-point or thermal term, unless they say so.", "cells": "The film is modelled by 6 periodic cells, with no surface, which were chosen from 12 for a low energy, a wide gap and few dangling bonds. First the learned potential PET-MAD-S 1.6 quenched them from the melt at a median of about 80 K/ps, with springs to keep hot anions from pairing. r²SCAN, in an earlier build of our DFT code, then aged each by keeping whichever of over 100 local disturbances lowered it, and r²SCAN+rVV10 relaxed it to zero stress. This case tried 5 of them, with their atoms relaxed again in VASP.", "check_against_measurements": "This case has no verdict of its own. r²SCAN+rVV10's medians, with zero-point energy, were compared with measurements by marks that were set beforehand. Plain, melt-quenched amorphous SiO₂ passes, against silica glass. For He, Ne, H₂, O₂, Ar and N₂ the barriers to diffusion are off by 0.11 eV (14%) on average, and the permeabilities, at 200 to 1,000 °C, by a factor of 5. With Kr too, the permeabilities' activation energies are off by 0.16 eV (19%). Ar's barriers are too high, and O₂'s and N₂'s too low. SiO₂ of ordinary density that was built by bond switching is too open: its permeabilities are about 30 times too high, and their activation energies just miss their mark of 25%. A looser set of four barriers to diffusion, whose real films may differ from these cells, is off by 44%, and misses its mark of 35%. He's in amorphous ZrSiO₄ is within 1%, and water's is too low by under 10% in SiO₂ and by about a quarter in porous SiCOH, but H₂'s in hydrogenated carbon is six times too high. Against membranes that probably have pores or defects, with no mark, the activation energies of He and H₂ in SiC:H are six to eight times too high, and in the most methylated SiCOH, He's is about 20% too high and CO₂'s a third of the measured one. So a deposited film may pass a gas far more easily than these cells do.", "known_errors": "These are of the barrier to permeation in r²SCAN+rVV10, with percentages of the values' mean size. A case's cells scatter by 0.42 eV (37%) on average, as a standard deviation, so a median of five is itself rough. In cells of 22 films, nearly all of light elements, eight k-points or single points in a second code (our DFT code) each moved it by under 0.01 eV (under 1%) on average. Relaxing at the final settings moved it by 0.02 eV (1%), mostly through one cell that fell by a fifth. In the learned potential, eight copies of the cell with one molecule lowered it by 0.04 eV (3%) on average, and by up to 0.12 eV, in the 20 that converged. A harder search from another seed gave the same value, to 0.03 eV, in 24 of 28 cells, a lower one in two, a higher one in one, and no path in one. ", "film_alone": {"atoms_in_a_cell": {"O": 72, "Si": 36}, "density_g_per_cm3": 2.27, "median_gap_at_Γ_eV": {"r²SCAN+rVV10": 6.23, "rev-vdW-DF2": 5.43, "PBE0-D3(BJ)": 8.24, "r²SCAN": 6.36}}, "definitions": "A cell's path is the lowest that was found on which the gas can go on without end, in any one direction, through the periodic film. A window is a narrow place between two voids, and a top is a maximum of the energy along a path. The barrier to permeation is the highest top's energy minus the free gas's, and is negative where the whole path lies below that. The barrier to diffusion is that top's energy minus the cell's lowest site's, for a gas that has come to equilibrium among the sites. The gas has to stay whole, with no new covalent bond, though it may bind to a metal's ion, and H₂O, NH₃, HF and H₂ to any cation. Nothing here includes pinholes, cracks, grain boundaries, pores wider than a cell or transport after a reaction, any of which can carry far more in a real film. The potential searched the windows, dropping any hop in which the gas reacts, and it alone shows that a path joins up. DFT converged those of its tops that could be the highest, and their rivals, and then relaxed to both sides of the highest. A ring is a loop of the film's bonds at that top. The gas is followed in straight lines from the top to the minima on both sides, and may cross the smallest ring well before or after the top, which counts only if that ring is still whole. A larger ring is also named if one was found around the gas at the top. A top's lowest vibration is taken for the one along the path, and is left out. The gas's vibrations are harmonic, with the film held. One whose force constant is negative or under 0.05 eV/Å² is listed as soft, and is raised to that wherever it's used. The film's strain energy is that of its atoms as they stand, with the gas taken away, minus the relaxed film's. Two of the film's atoms count as bonded up to 0.33 Å beyond their covalent radii's sum, but not a metal to a metal, Si or Ge, nor two cations that only share an edge. A bond is listed as broken or made only if their distance also changes by more than 0.5 Å.", "cells_with_a_value": 5, "median_barrier_to_permeation_eV": {"r²SCAN+rVV10": 1.21, "rev-vdW-DF2": 1.37, "PBE0-D3(BJ)": 1.27, "r²SCAN": 1.7}, "methods_with_dispersion_agree_on_that": {"on_the_sign": true, "spread_eV": 0.16, "as_a_percent_of_r²SCAN+rVV10's": 13}, "median_barrier_to_diffusion_eV": {"r²SCAN+rVV10": 1.83, "rev-vdW-DF2": 1.85, "PBE0-D3(BJ)": 1.81, "r²SCAN": 1.88}, "r²SCAN+rVV10's_medians_with_the_gas's_zero-point_energy_eV": {"permeation": 1.25, "diffusion": 1.84}, "rough_permeability": {"about": "By transition-state theory at each cell's highest top alone: (kT/h) × (q_top/q_gas) × exp(−E/kT) × L²/(3V) ÷ RT. E is the barrier to permeation with no zero-point energy, L the path's repeat and V the cell's volume. q_top is the partition function of the gas's vibrations there, less the lowest, and q_gas the free ideal gas's in a unit volume, both from the bottoms of their wells. Every method takes r²SCAN+rVV10's vibrations. For a dilute gas, the flux through a film is this times the difference in pressure, divided by the thickness. It leaves out other paths and tops, tunnelling, the film's own motion and any change in the film on heating. It's therefore uncertain by a power of ten at best, and by many where the barrier is high, the film is cold or the cells differ. At 25 °C the median cell's lowest site would be half full at about 1e2 Pa, above which the gas isn't dilute and this may not hold.", "median_log10_of_mol_per_m_s_Pa": {"25 °C": {"r²SCAN+rVV10": -37.6, "rev-vdW-DF2": -40.4, "PBE0-D3(BJ)": -38.9, "r²SCAN": -45.8}, "200 °C": {"r²SCAN+rVV10": -29.7, "rev-vdW-DF2": -31.5, "PBE0-D3(BJ)": -30.6, "r²SCAN": -34.9}, "400 °C": {"r²SCAN+rVV10": -25.7, "rev-vdW-DF2": -26.9, "PBE0-D3(BJ)": -26.3, "r²SCAN": -29.4}, "900 °C": {"r²SCAN+rVV10": -21.5, "rev-vdW-DF2": -22.1, "PBE0-D3(BJ)": -21.9, "r²SCAN": -23.6}}, "r²SCAN+rVV10's_in_each_cell": {"25 °C": [-37.2, -37.6, -40.4, -19.2, -42.2], "200 °C": [-29.5, -29.7, -31.5, -17.9, -32.7], "400 °C": [-25.6, -25.7, -26.9, -17.1, -27.8], "900 °C": [-21.5, -21.4, -22.1, -16.2, -22.7]}}, "by_cell": {"cell 1": {"search": "The potential tried 72 windows and relaxed 28 hops among 30 sites, in 19,984 force calls. The path repeats after 11.4 Å. DFT was run at 2 of its 6 tops, and at 0 of rival paths.", "highest_top": {"energy_above_the_free_gas_eV": {"r²SCAN+rVV10": 1.17, "rev-vdW-DF2": 1.26, "PBE0-D3(BJ)": 1.27, "r²SCAN": 1.68}, "r²SCAN+rVV10": {"it_is": "a converged saddle", "zero-point_energy_above_the_free_gas's_eV": 0.04, "gas's_wavenumbers_per_cm": [150, 160, 170, 250, 540], "gas's_bonds_Å": [1.983], "nearest_contacts_Å": "Cl···O 2.78, Cl···O 2.79, Cl···O 2.82, Cl···O 2.87, Cl···O 2.92, Cl···O 2.99", "gas's_Bader_charge": 0.02, "from_its_centre_to_the_untouched_film's_nearest_atom_Å": 2.08, "film's_largest_move_Å": "O 0.68", "film's_strain_energy_eV": 0.81, "film's_bonds_changed": "none", "gas's_atoms_from_its_centre_Å": "Cl -0.92 0.35 0.12; Cl 0.92 -0.35 -0.12", "film's_atoms_within_4_Å_of_that_centre": "O -0.36 -0.26 -2.60; O 0.93 2.01 -1.59; O -1.49 -2.38 0.98; Si 0.02 1.30 -2.72; O 0.79 -1.98 2.18; O 1.30 2.61 0.99; O -0.60 1.60 2.68; Si -0.01 -2.99 1.22; O 1.77 0.60 2.68; Si 0.82 3.16 -0.46; Si 0.98 1.99 2.44; O 0.71 -3.33 -0.19; Si 1.95 -1.00 2.71; O -1.34 2.11 -2.70; O -0.73 3.65 -0.32; Si -0.32 -1.61 -3.47; O 0.73 -2.61 -2.77; O 3.25 -1.26 1.77; Si -2.70 -2.83 0.02; Si 1.53 -3.34 -1.56"}}, "barrier_to_diffusion_eV": {"r²SCAN+rVV10": 1.62, "rev-vdW-DF2": 1.6, "PBE0-D3(BJ)": 1.64, "r²SCAN": 1.69}, "the_step_across_that_top_in_r²SCAN+rVV10": {"gas's_move_Å": 3.4, "film's_largest_move_Å": 0.7, "smallest_ring_found_that_the_gas_passes_through": "Si₈O₈", "top_above_the_minima_on_its_two_sides,_at_the_relaxations'_settings_eV": [1.18, 0.1]}}, "cell 2": {"search": "The potential tried 71 windows and relaxed 12 hops among 25 sites, in 14,336 force calls. The path repeats after 11.6 Å. DFT was run at 1 of its 3 tops, and at 0 of rival paths.", "highest_top": {"energy_above_the_free_gas_eV": {"r²SCAN+rVV10": 1.21, "rev-vdW-DF2": 1.37, "PBE0-D3(BJ)": 1.26, "r²SCAN": 1.7}, "r²SCAN+rVV10": {"it_is": "a converged saddle", "zero-point_energy_above_the_free_gas's_eV": 0.04, "gas's_wavenumbers_per_cm": [110, 130, 190, 260, 540], "gas's_bonds_Å": [1.983], "nearest_contacts_Å": "Cl···O 2.71, Cl···O 2.71, Cl···O 2.79, Cl···O 2.90, Cl···O 2.97, Cl···O 2.98", "gas's_Bader_charge": 0.02, "from_its_centre_to_the_untouched_film's_nearest_atom_Å": 2.17, "film's_largest_move_Å": "O 0.59", "film's_strain_energy_eV": 0.81, "film's_bonds_changed": "none", "gas's_atoms_from_its_centre_Å": "Cl 0.02 0.20 0.97; Cl -0.02 -0.20 -0.97", "film's_atoms_within_4_Å_of_that_centre": "O 0.73 -2.47 0.60; O 2.56 -0.54 0.42; O -2.53 0.91 0.37; O -1.12 2.54 -1.22; Si -1.93 2.40 0.19; Si 2.29 -2.14 0.31; O 2.42 2.11 -0.42; Si 3.17 0.93 0.44; O -0.96 2.90 1.38; O -1.76 -2.92 -0.50; Si -0.46 -3.50 0.28; O -1.81 0.88 -3.09; Si -3.78 0.05 -0.19; O -3.41 -1.05 -1.32; Si -1.20 2.35 -2.81; O 2.82 -2.54 -1.17"}}, "barrier_to_diffusion_eV": {"r²SCAN+rVV10": 1.84, "rev-vdW-DF2": 1.97, "PBE0-D3(BJ)": 1.86, "r²SCAN": 1.92}, "the_step_across_that_top_in_r²SCAN+rVV10": {"gas's_move_Å": 6.3, "film's_largest_move_Å": 0.6, "smallest_ring_found_that_the_gas_passes_through": "Si₉O₉", "top_above_the_minima_on_its_two_sides,_at_the_relaxations'_settings_eV": [1.86, 1.05]}}, "cell 3": {"search": "The potential tried 71 windows and relaxed 32 hops among 32 sites, in 22,015 force calls. The path repeats after 12.0 Å. DFT was run at 2 of its 11 tops, and at 1 of rival paths.", "highest_top": {"energy_above_the_free_gas_eV": {"r²SCAN+rVV10": 1.37, "rev-vdW-DF2": 1.56, "PBE0-D3(BJ)": 1.41, "r²SCAN": 1.83}, "r²SCAN+rVV10": {"it_is": "a converged saddle", "zero-point_energy_above_the_free_gas's_eV": 0.04, "gas's_wavenumbers_per_cm": [110, 160, 190, 240, 550], "gas's_bonds_Å": [1.976], "nearest_contacts_Å": "Cl···O 2.70, Cl···O 2.74, Cl···O 2.76, Cl···O 2.84, Cl···O 2.86, Cl···O 3.09", "gas's_Bader_charge": 0.0, "from_its_centre_to_the_untouched_film's_nearest_atom_Å": 2.13, "film's_largest_move_Å": "O 0.69", "film's_strain_energy_eV": 0.99, "film's_bonds_changed": "none", "gas's_atoms_from_its_centre_Å": "Cl 0.87 -0.47 -0.03; Cl -0.87 0.47 0.03", "film's_atoms_within_4_Å_of_that_centre": "O -0.96 -2.41 0.40; O 0.36 0.30 -2.71; O 2.29 1.84 0.40; O -1.01 -1.82 -2.22; O 0.29 2.94 -0.84; O -0.03 -1.29 2.81; Si -1.17 -2.11 1.98; Si -1.75 -2.54 -1.01; Si 1.88 2.68 -0.89; Si -0.83 -0.64 -3.27; O -2.50 -1.24 2.04; O 3.19 -0.47 1.46; Si 1.89 0.60 -3.08; O 2.37 1.87 -2.21; Si 3.43 1.10 1.24; O -3.22 -1.88 -0.90; O -2.03 2.58 -2.24; O -2.58 1.40 2.70"}}, "barrier_to_diffusion_eV": {"r²SCAN+rVV10": 2.01, "rev-vdW-DF2": 2.12, "PBE0-D3(BJ)": 2.0, "r²SCAN": 2.03}, "the_step_across_that_top_in_r²SCAN+rVV10": {"gas's_move_Å": 3.0, "film's_largest_move_Å": 0.5, "smallest_ring_found_that_the_gas_passes_through": "Si₈O₈", "larger_ring_found_around_the_gas_at_the_top": "Si₉O₉", "top_above_the_minima_on_its_two_sides,_at_the_relaxations'_settings_eV": [1.08, 0.14]}}, "cell 4": {"search": "The potential tried 70 windows and relaxed 24 hops among 28 sites, in 14,621 force calls. The path repeats after 12.0 Å. DFT was run at 1 of its 9 tops, and at 0 of rival paths.", "highest_top": {"energy_above_the_free_gas_eV": {"r²SCAN+rVV10": 0.17, "rev-vdW-DF2": 0.3, "PBE0-D3(BJ)": 0.2, "r²SCAN": 0.59}, "r²SCAN+rVV10": {"it_is": "a converged saddle", "zero-point_energy_above_the_free_gas's_eV": 0.03, "gas's_wavenumbers_per_cm": [50, 80, 150, 190, 550], "gas's_bonds_Å": [1.978], "nearest_contacts_Å": "Cl···O 2.85, Cl···O 2.89, Cl···O 2.91, Cl···O 2.93, Cl···O 3.09, Cl···O 3.11", "gas's_Bader_charge": 0.01, "from_its_centre_to_the_untouched_film's_nearest_atom_Å": 2.46, "film's_largest_move_Å": "O 0.37", "film's_strain_energy_eV": 0.22, "film's_bonds_changed": "none", "gas's_atoms_from_its_centre_Å": "Cl 0.32 -0.90 0.26; Cl -0.32 0.90 -0.26", "film's_atoms_within_4_Å_of_that_centre": "O 1.67 -0.04 -2.10; O -2.76 -1.35 0.31; O 2.64 1.80 -0.17; O -2.79 1.05 1.23; Si 2.89 0.72 -1.38; O -1.74 -0.97 2.63; Si -2.91 -0.49 1.65; O 1.91 -1.57 2.61; O -2.63 -0.85 -2.34; O 0.96 0.74 3.54; O -0.34 -0.82 -3.65; O -1.70 3.36 0.51; Si 1.25 -0.68 -3.53; Si -3.25 -1.74 -1.15"}}, "barrier_to_diffusion_eV": {"r²SCAN+rVV10": 0.75, "rev-vdW-DF2": 0.87, "PBE0-D3(BJ)": 0.78, "r²SCAN": 0.84}, "the_step_across_that_top_in_r²SCAN+rVV10": {"gas's_move_Å": 2.2, "film's_largest_move_Å": 0.2, "smallest_ring_found_that_the_gas_passes_through": "Si₉O₉", "top_above_the_minima_on_its_two_sides,_at_the_relaxations'_settings_eV": [0.36, 0.18]}}, "cell 5": {"search": "The potential tried 71 windows and relaxed 23 hops among 30 sites, in 15,485 force calls. The path repeats after 11.9 Å. DFT was run at 4 of its 8 tops, and at 0 of rival paths.", "highest_top": {"energy_above_the_free_gas_eV": {"r²SCAN+rVV10": 1.47, "rev-vdW-DF2": 1.61, "PBE0-D3(BJ)": 1.56, "r²SCAN": 1.98}, "r²SCAN+rVV10": {"it_is": "a converged saddle", "zero-point_energy_above_the_free_gas's_eV": 0.05, "gas's_wavenumbers_per_cm": [160, 160, 220, 230, 560], "gas's_bonds_Å": [1.97], "nearest_contacts_Å": "Cl···O 2.79, Cl···O 2.80, Cl···O 2.82, Cl···O 2.82, Cl···O 2.84, Cl···O 2.88", "gas's_Bader_charge": 0.0, "from_its_centre_to_the_untouched_film's_nearest_atom_Å": 2.2, "film's_largest_move_Å": "O 0.72", "film's_strain_energy_eV": 0.8, "film's_bonds_changed": "none", "gas's_atoms_from_its_centre_Å": "Cl -0.85 0.04 -0.50; Cl 0.85 -0.04 0.50", "film's_atoms_within_4_Å_of_that_centre": "O -1.19 1.58 1.84; O -1.64 -1.02 2.12; O 0.21 2.87 -0.04; O 0.47 -0.26 -2.94; O 1.06 -2.81 -0.09; Si -1.04 0.30 2.81; O 1.88 1.58 -1.81; Si -1.19 2.79 0.79; O 2.61 -1.04 -1.56; Si 0.72 2.71 -1.57; Si 1.99 0.13 -2.52; O 0.50 0.08 3.29; O -1.45 -2.07 -2.24; O -1.64 -2.99 0.28; Si -0.13 -1.74 -3.11; Si -2.52 -2.13 1.36; Si 2.07 -2.58 -1.36; O -0.52 2.43 -2.57; O -2.37 2.70 -0.29; O 1.06 -2.76 -2.63; O 1.67 2.42 2.65"}}, "barrier_to_diffusion_eV": {"r²SCAN+rVV10": 1.83, "rev-vdW-DF2": 1.85, "PBE0-D3(BJ)": 1.81, "r²SCAN": 1.88}, "the_step_across_that_top_in_r²SCAN+rVV10": {"gas's_move_Å": 2.4, "film's_largest_move_Å": 0.6, "smallest_ring_found_that_the_gas_passes_through": "Si₇O₇", "top_above_the_minima_on_its_two_sides,_at_the_relaxations'_settings_eV": [0.58, 0.2]}}}, "run_times": ["r²SCAN+rVV10 relaxation and vibrations of the free gas, in VASP (2 atoms): 328 s on 16 vCPUs (AMD EPYC).", "single points in r²SCAN+rVV10, then rev-vdW-DF2, then r²SCAN, then PBE0-D3(BJ), in VASP, 16 runs (2 to 110 atoms): 321 to 3,928 s each on 16 vCPUs (AMD EPYC, Intel Xeon).", "r²SCAN+rVV10 relaxation of the film alone, in VASP, 10 runs (108 atoms): 171 to 956 s each on 16 vCPUs (AMD EPYC, Intel Xeon).", "the search for sites and paths with the learned potential PET-MAD-S 1.6, 5 runs (110 atoms): 2,264 to 4,085 s each on 16 vCPUs (AMD EPYC, Intel Xeon).", "r²SCAN+rVV10 relaxation of the gas at a site, in VASP, 16 runs (110 atoms): 125 to 369 s each on 16 vCPUs (AMD EPYC, Intel Xeon).", "r²SCAN+rVV10 search for the saddle at a top, in VASP, 11 runs (110 atoms): 302 to 5,204 s each on 16 vCPUs (AMD EPYC, Intel Xeon).", "r²SCAN+rVV10 relaxations from both sides of the highest top, in VASP, 5 runs (110 atoms): 712 to 1,912 s each on 16 vCPUs (AMD EPYC, Intel Xeon).", "single points in r²SCAN+rVV10, in VASP, 10 runs (108 atoms): 208 to 357 s each on 16 vCPUs (AMD EPYC, Intel Xeon).", "r²SCAN+rVV10 vibrations of the gas in the held film, in VASP, 10 runs (110 atoms): 559 to 1,563 s each on 16 vCPUs (AMD EPYC, Intel Xeon)."]}